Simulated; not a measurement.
{"formula": "Rb2KZnF6", "space_group": "I4/m", "property": "optical response and colour of a metal", "method": {"name": "r²SCAN", "program": "dft", "known_error": "In our tests on 21 metals, its reflectance near 633 nm missed the measured one by 4 percentage points in the median, but by 19 to 28 in copper, TiN and AuAl₂, and in an earlier test by 38 in VN."}, "notes": ["The spectrum is that of independent particles, without local fields or spin–orbit coupling. The free electrons' damping isn't calculated, but taken as 0.1 eV. The transitions between bands are smeared by 0.1 eV, and their lifetimes, which would smooth peaks and dips, are left out.", "A reflectance is a flat surface's at normal incidence, and the colour is that of its mirror reflection in daylight. They and ε are means over polarisations. The film is free-standing and has that mean ε, and the sunlight is AM1.5G. The sphere is far smaller than the wavelength, and a value for a range is a mean over photon energy. The dip is the lowest clear local minimum from 390 to 750 nm, and its place is only rough.", "These are the figures of the magnetic order that is given, and can change much with that order. The plasma energy and colour can be far off if the moments are false.", "The lowest plasmon is taken as the first energy at which ε₁ rises through zero with an ε₂ under 2, or under 5 if that zero is sharp. The strongest peak of energy loss can lie far higher.", "The remaining notes are on the crystal's structure and ground state.", "Without a U, r²SCAN can turn an insulating oxide or halide with moments into a metal.", "r²SCAN can give a metal moments that are too large, or that the real one lacks, and can choose the wrong order."], "caution": "The crystal's structure or ground state is in some doubt; see the notes after the results.", "structure": {"cell": {"a": 6.184, "c": 8.943}, "sites": [["Rb", "4d", 0, 0.5, 0.25], ["K", "2a", 0, 0, 0], ["Zn", "2b", 0, 0, 0.5], ["F", "4e", 0, 0, 0.2793], ["F", "8h", 0.2502, 0.3163, 0]], "relaxed_in": "r²SCAN", "starting_structure": "a calculated one from the Alexandria database"}, "values": {"unscreened_plasma_energy_of_free_electrons_eV": 0.94, "polarisation_of_plasmon_and_onset": "along c", "lowest_plasmon_eV": 0.74, "interband_onset_eV": null, "width_of_clear_window_above_plasmon_eV": 0.43, "reflectance_percent": {"450 nm": 23, "550 nm": 6, "633 nm": 3, "650 nm": 3}, "permittivity_at_633_nm": {"ε1": 2.0, "ε2": 0.09}, "dip_in_reflectance": {"wavelength_nm": 740, "reflectance_percent": 1}, "interband_ε2": {"0.5 eV": 0.0, "0.75 eV": 0.0, "1 eV": 0.19, "1.25 eV": 1.6, "1.5 eV": 1.2, "2 eV": 0.05, "3 eV": 1.6, "5 eV": 0.0}, "colour_CIELAB": {"L*": 30, "a*": 12, "b*": -38, "C*": 39}, "sunlight_absorbed_by_an_opaque_piece_percent": 90, "daylight_through_a_10_nm_film_percent": 97, "width_of_hyperbolic_range_eV": 0.13, "absorption_of_a_small_sphere_in_water_um2_per_um3": {"400 to 700 nm": 12, "700 to 1350 nm": 4.4}, "mean_interband_ε2_from_800_to_2500_nm": 0.62}, "ground_state": {"method": "r²SCAN", "program": "dft", "energy_above_hull_meV_per_atom": 0, "magnetic_order": "ferromagnetic", "kind_of_order_is_decided_in_this_method": false}, "notes_on_the_results": {"notes": ["The free electrons' plasma energy is 0.94 eV (0.9 across c and 1.0 along c). The plasmon is given for light polarised along c, where the crystal conducts best. With the transitions between bands, the lowest plasmon lies at 0.74 eV, where that polarisation's ε₁ rises through zero and ε₂, with the free electrons' part, is 0.26. By axis, the lowest plasmons are: 0.63 eV across c and 0.74 eV along c.", "Up to 8 eV, the mean ε₂ of the transitions between bands has local peaks of 1.6 at 1.3 eV and 4.0 at 2.8 eV. For light polarised along c, the ε₂ of the transitions between bands is already over 1 at 0.3 eV, the lowest energy that is looked at, so no onset is given. But it falls under 1 higher up. Counting only energies below 5 eV, it stays there longest from 2.84 eV, and that stretch ends at 10.06 eV. It stays under 1 from the plasmon up to 1.17 eV, which is a clear window of 0.43 eV.", "Between 0.5 and 5 eV, a small sphere of it in water absorbs with its most prominent peak at 3.00 eV, where its cross-section for each volume is 56 μm² per μm³ and ε is −1.6 + 2.3i for the polarisation that absorbs most. The sphere's plasmon needs ε₁ near −3.5 and a small ε₂.", "From 3.04 eV to 3.17 eV the crystal is hyperbolic: ε₁ is negative for one polarisation and positive for another, and in both larger in size than ε₂. The loss matters least at 3.12 eV, where ε is −0.59 + 0.30i across c and 1.2 + 0.01i along c. Its lower end is set by the negative ε₁, and just beyond it ε is −1.5 + 1.6i across c. Its upper end is set by the negative ε₁, and just beyond it ε is −0.01 + 0.07i across c.", "The remaining notes are on the crystal's structure and ground state.", "The crystal's relaxation began in space group P-1 with 10 atoms in the primitive cell, and ended within 0.03 Å of the higher symmetry of space group I4/m.", "The magnetic order is undecided, since the lowest states are too close to rank with confidence."]}, "run_times": {"this_property": ["r²SCAN single point with independent-particle optics (10 atoms, 8×8×8 k-mesh, 92 bands, k·p interpolation between the k-points, spin-polarised): 85 s on 16 vCPUs (Intel Xeon)."]}}